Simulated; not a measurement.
{"formula": "Y4FeAl", "space_group": "C2/m", "property": "electric field gradients and quadrupole couplings", "method": {"name": "r²SCAN", "program": "dft", "known_error": "In our tests on 74 crystals, none a known magnet or with a U, 83 quadrupole couplings lay typically 10% from the measured ones, but small ones can be far off, and in four salts with nearly degenerate d orbitals Fe's Mössbauer splittings were mostly 1.6 to 3 times too large."}, "notes": ["The gradients are for atoms at rest. Vzz is the tensor's principal value of largest size. A coupling is the size of eQVzz/h, for the isotope's tabulated quadrupole moment Q (Stone, IAEA, INDC(NDS)-0833, 2021). A site's number counts its element's sites in the structure's order.", "The gradients are those of the magnetic state, whose order, uneven filling of the orbitals or slight distortion can give a site a gradient or an asymmetry that the structure's symmetry forbids. Where it makes a site's atoms differ, the largest is given. An NQR line leaves out the hyperfine field of that order, which would split it.", "The remaining notes are on the crystal's structure and ground state.", "r²SCAN puts the magnetic metals Cr, Fe and Co too low in energy beside many of their compounds, so one that has been made can seem unstable, most of all where that element is among its competing phases.", "r²SCAN can give a metal moments that are too large, or that the real one lacks, and can choose the wrong order."], "caution": "Some of these results are doubtful; see the notes after them.", "values": {"sites": {"Y1": {"Vzz_1e21_V_per_m2": -3.77, "asymmetry": 0.02}, "Y2": {"Vzz_1e21_V_per_m2": 1.92, "asymmetry": 0.85}, "Y3": {"Vzz_1e21_V_per_m2": -5.94, "asymmetry": 0.05}, "Y4": {"Vzz_1e21_V_per_m2": 3.33, "asymmetry": 0.49}, "Fe": {"Vzz_1e21_V_per_m2": -3.24, "asymmetry": 0.13}, "Al": {"Vzz_1e21_V_per_m2": -1.0, "asymmetry": 0.02, "Vzz_axis": "towards a neighbouring Y", "isotope": "27Al", "quadrupole_coupling_size_MHz": 3.54, "highest_NQR_line_MHz": 1.06}}}, "structure": {"cell": {"a": 16.527, "b": 5.607, "c": 7.661, "beta": 117.25}, "sites": [["Y", "4i", 0.0198, 0, 0.7257], ["Y", "4i", 0.1672, 0, 0.2163], ["Y", "4i", 0.3485, 0, 0.0833], ["Y", "4i", 0.384, 0, 0.5899], ["Fe", "4g", 0, 0.3055, 0], ["Al", "4i", 0.1915, 0, 0.6531]], "relaxed_in": "r²SCAN", "starting_structure": "a calculated one from the Alexandria database"}, "ground_state": {"method": "r²SCAN", "program": "dft", "energy_above_hull_meV_per_atom": 87, "magnetic_order": "antiferromagnetic"}, "notes_on_the_results": {"notes": ["By Löwdin's projections, Al's p orbital along the axis of Vzz holds 0.93 electrons, and the two across it 0.90 each on average. These counts move charge from anions to cations, so they compare only between sites with like neighbours, and to about 0.03 electron. In our tests an imbalance of under 0.2 electron followed the gradient poorly.", "At Y1, Y2, Y3, Y4 and Fe, a coarser mesh of k-points may change the gradient by up to a quarter, or by 0.04 × 10²¹ V/m² where it is small.", "Where the asymmetry is near 1, Vzz's sign and axis say little.", "The remaining notes are on the crystal's structure and ground state.", "The crystal's relaxation began in space group C2/c with 12 atoms in the primitive cell, and didn't keep that symmetry.", "The pattern of the opposed spins is in doubt, since the order that was lowest in rougher runs seems to lack a change of structure by which the ground state gained."]}, "run_times": {"this_property": ["r²SCAN single point with electric field gradients, 2 runs (24 atoms, spin-polarised): 6.0 min (140 k-points) and 14 min (288 k-points) on 16 vCPUs (Intel Xeon).", "r²SCAN single point (24 atoms, 140 k-points, spin-polarised): 3.3 min on 16 vCPUs (Intel Xeon).", "Together these used 6.3 vCPU-hours."]}}